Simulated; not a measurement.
{"formula": "Hf2TaNb5", "space_group": "I4/mmm", "property": "relaxed structure and formation energy", "method": {"name": "r²SCAN", "program": "dft", "known_error": "On alloys and other crystals with few anions or none in our tests, it missed measured formation enthalpies by 0.05 eV per atom and volumes by 1.5% on average. Its competing phases and elements may have used any of our builds. Put on one zero, their energies agreed within 0.13 meV per atom in nine of ten, but about one magnetic run in fifty ended in another state."}, "notes": ["A learned potential took the relaxation's first steps, and DFT finished it. No distortion of lower symmetry was looked for, except any that an order of spins or orbitals brings, so the crystal may be unstable against one.", "The values with spin–orbit coupling rest on a further run, with no atom moved. All the others leave it out.", "The hull is built from a list of measured and predicted phases of these elements, in the same method. Most of those were relaxed by a learned potential and then loosely by DFT, which in a few left the potential's cell as it was.", "In our tests the cohesive energies of 22 transition metals missed by 0.4 eV per atom on average, and a compound carries its elements' errors in proportion.", "The states at the Fermi level are averaged over about 0.1 eV.", "A label such as Nb1 counts that element's sites, in the structure's order.", "The formation energy is relative to hcp Hf, bcc Ta and bcc Nb.", "Our list of phases has no other structure of this formula, so none was compared."], "structure": {"cell": {"a": 4.713, "c": 13.73}, "sites": [["Hf", "4e", 0, 0, 0.2481], ["Ta", "2a", 0, 0, 0], ["Nb", "2b", 0, 0, 0.5], ["Nb", "8g", 0, 0.5, 0.1143]], "relaxed_in": "r²SCAN", "before_relaxation": {"source": "a calculated one from the Alexandria database", "space_group": "I4/mmm", "cell": {"a": 4.738, "c": 13.69}, "sites": [["Hf", "4e", 0, 0, 0.2487], ["Ta", "2a", 0, 0, 0], ["Nb", "2b", 0, 0, 0.5], ["Nb", "8g", 0, 0.5, 0.1148]]}}, "values": {"formation_energy_eV_per_atom": 0.055, "energy_above_hull_meV_per_atom": 57, "cohesive_energy_eV_per_atom": 6.55, "band_gap_eV": 0.0, "states_at_fermi_level_per_eV_per_atom": 1.42, "unenhanced_sommerfeld_coefficient_mJ_per_K2_per_mol_of_atoms": 3.34, "density_g_per_cm3": 10.92, "volume_Å3_per_atom": 19.06, "magnetic_order": "none", "formation_energy_with_spin_orbit_eV_per_atom": 0.051, "band_gap_with_spin_orbit_eV": 0.0, "states_at_fermi_level_with_spin_orbit_per_eV_per_atom": 1.43, "dimensions_of_bonding": 3, "is_polar": false, "nearest_neighbours_Å": {"Nb–Nb": 2.83, "Ta–Nb": 2.83, "Hf–Nb": 2.99}, "neighbours": {"Hf": "9 Nb (4 at 2.99, 4 at 3.02 and 1 at 3.46 Å), 4 Hf at 3.33 Å and 1 Ta at 3.41 Å", "Ta": "12 Nb (8 at 2.83 and 4 at 3.33 Å) and 2 Hf at 3.41 Å", "Nb1": "8 Nb at 2.83 Å, 4 Ta at 3.33 Å and 2 Hf at 3.46 Å", "Nb2": "2 Ta at 2.83 Å, 7 Nb (2 at 2.83, 1 at 3.14 and 4 at 3.33 Å) and 4 Hf (2 at 2.99 and 2 at 3.02 Å)"}, "lowest_mixture_of_other_formulas": [{"formula": "Ta3Nb13", "space_group": "Amm2", "share_of_atoms": 0.625, "formation_energy_eV_per_atom": -0.003, "structure_is_from": "Alexandria"}, {"formula": "Hf", "share_of_atoms": 0.25}, {"formula": "TaNb15", "space_group": "Cmmm", "share_of_atoms": 0.125, "formation_energy_eV_per_atom": -0.001, "structure_is_by_analogy": true}], "energy_above_that_mixture_meV_per_atom": 57}, "notes_on_the_results": {"notes": ["No lower state came from starting with parallel or opposed spins."]}, "run_times": {"relaxation_and_ground_state": ["The learned potential PET-MAD, first guess at the structure, which DFT may not use (8 atoms): 11 s on 4 vCPUs (AMD EPYC).", "r²SCAN single point, 19 runs: from 9 s (8 atoms, 243 k-points, light settings) to 45 s (16 atoms, 128 k-points, spin-polarised, light settings) on 4 vCPUs (AMD EPYC), summing to 5.9 min.", "r²SCAN relaxation (8 atoms, 243 k-points, 5 steps): 18 s on 4 vCPUs (AMD EPYC).", "r²SCAN relaxation (8 atoms, 576 k-points, 4 steps): 10 s on 16 vCPUs (AMD EPYC).", "r²SCAN single point with band energies (8 atoms, 288 k-points, bands at 153 k-points): 20 s on 4 vCPUs (AMD EPYC).", "r²SCAN single point with density of states (8 atoms, 147 k-points, 1,176-point k-mesh for the density of states): 18 s on 4 vCPUs (AMD EPYC).", "r²SCAN+SOC single point with density of states (8 atoms, 147 k-points, 1,176-point k-mesh for the density of states): 18 s on 16 vCPUs (AMD EPYC).", "Together these used 36 vCPU-minutes."]}}